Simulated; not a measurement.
{"material": "amorphous Ge₃₆Sb₂₈Te₃₆", "family": "selector and phase-change alloys", "design": {"base": "Ge", "second": "Te", "second_percent": 36, "third": "Sb", "third_percent": 28, "fourth": null, "fourth_percent": 0}, "nominal_atomic_percent": {"Ge": 36.0, "Sb": 28.0, "Te": 36.0}, "method": "A learned potential (a NEP) cooled 6 melts of about 100 atoms (starting temperature 1200 K) at 0.7 K/ps, under 0.3 GPa, and another, PET-MAD, annealed them. r²SCAN+rVV10 then relaxed each glass's atoms and volume at 0 K. The melts were cooled under a load, which was chosen to bring six trial glasses near their measured densities. So fast a quench leaves more disorder than a real glass has, and the composition may really crystallise or unmix. The cells were relaxed in r²SCAN+rVV10 at one k-point, without spin, first by VASP and then more tightly by our DFT code, which moved a cell's atoms by up to 0.09 Å. The density, the neighbours, the spectrum and HSE06's levels are our DFT code's, of the cells as it left them. The moduli, the formation energy and any dielectric constant are VASP's, of the cells as VASP had left them. A cell counts as relaxed if no force is over 0.15 eV/Å. A learned potential proposes how the ions follow a strain or a field, and directions in which it slides are pinned. That can leave one cell's modulus a fifth too high. The moduli are Voigt's averages, an upper bound. Neighbours are counted within 0.4 Å of the sum of their covalent radii but not across four-membered rings, and their means are over the atoms. The mean bond length averages each kind of bond's median. The formation energy is from the elements' crystals and molecules, whose runs had their own cutoff and k-meshes, with no correction. The electrons' responses are plain r²SCAN's. The spectrum is our DFT code's, of independent electrons on a 2×2×2 mesh, with the empty bands raised by HSE06's shift. Tauc's line is fitted where α is 100,000 to 400,000 per cm. The index is at 1550 nm, from that spectrum alone. The index leaves out the defects' absorption, below the Tauc gap or under 0.25 eV in r²SCAN. A nearly gapless cell's index can be a fifth from the others'. The gap between a cell's HSE06 levels is left out where its gap at Γ in r²SCAN+rVV10 is under 0.25 eV, as such a cell may have a lower state with spin. In plain r²SCAN the mean gap of the cells whose HSE06 gaps are given is 0.33 eV at Γ, but 0.09 eV on the spectrum's mesh, so a gap at Γ can overstate a cell's band gap.", "check_against_measurements": {"summary": "Against measurements on chalcogenide films and glasses, this method's mean error, and its root-mean-square error in a change, were: density 3% low and 4% (32 cases, and 1 with no value); Young's modulus 14% low and 20% (32 cases); index 7% high and 11% (18 cases); dielectric constant κ 4% high and 24% (8 cases, and 2 with no value); Tauc gap 22% low and 29% (27 cases). Over amorphous materials of all sorts, they were 1% high and 2% for 50 bond lengths, and 1% high and 13% for 53 coordination numbers. Between like materials the Tauc gap did no better than predicting no change. There were too few cases to judge dielectric constant κ. No formation energy or thermal conductivity was compared. The check didn't have our DFT code's relaxation, spectra and levels, so the errors with those are untested.", "properties": {"density": {"bar": "met", "least_change_taken_as_resolved": "10%"}, "Young's modulus": {"bar": "missed, with an error in a change of 20%, against a bar of 13% and 44% for predicting no change", "least_change_taken_as_resolved": "22%"}, "refractive index": {"bar": "missed, with an error in a change of 11%, against a bar of 3.5% and 22% for predicting no change", "least_change_taken_as_resolved": "13%"}, "mean bond length": {"bar": "missed, with an error in a change of 2.7% among films, against a bar of 2% and 22% for predicting no change", "least_change_taken_as_resolved": "4%"}, "mean coordination number": {"bar": "missed, with an error in a change of 13% (15% among films), against a bar of 10% and 69% for predicting no change", "least_change_taken_as_resolved": "17%"}}, "failed": {"Tauc gap, between like materials": "an error in a change of 29%, against a bar of 9% and 24% for predicting no change"}}, "density_g_per_cm3": {"mean": 5.706, "standard_error": 0.02, "cells": 6}, "youngs_modulus_gpa": null, "refractive_index": {"mean": 5.11, "standard_error": 0.09, "cells": 6}, "tauc_gap_ev": {"mean": 0.373, "standard_error": 0.041, "cells": 6}, "mean_coordination": {"mean": 3.093, "standard_error": 0.012, "cells": 6}, "mean_bond_length_angstrom": {"mean": 2.714, "standard_error": 0.006, "cells": 6}, "formation_energy_ev_per_atom": {"mean": 0.088, "standard_error": 0.003, "cells": 6}, "reuss_lower_bound_on_youngs_modulus_gpa": null, "neighbours": {"Ge": {"Ge": {"number": 1.463, "median_distance_angstrom": 2.497}, "Sb": {"number": 0.838, "median_distance_angstrom": 2.706}, "Te": {"number": 1.468, "median_distance_angstrom": 2.678}}, "Sb": {"Ge": {"number": 1.077, "median_distance_angstrom": 2.706}, "Sb": {"number": 1.131, "median_distance_angstrom": 2.907}, "Te": {"number": 1.048, "median_distance_angstrom": 2.879}}, "Te": {"Ge": {"number": 1.468, "median_distance_angstrom": 2.678}, "Sb": {"number": 0.815, "median_distance_angstrom": 2.879}}}, "spectrum": {"note": "Near and below the gap it includes the defect states that so fast a quench leaves. There one cell's transition can dominate, and so coarse a mesh can exaggerate it. Points that those lowest transitions dominate are left out.", "photon_energy_ev": [0.9, 1.4, 1.9, 2.4, 2.9, 3.4], "epsilon_2": [11.566, 16.088, 18.927, 20.428, 19.885, 17.974]}, "each_cells_hse06_gap_between_levels_at_gamma_ev": [null, 0.442, 0.511, 0.402, 0.512, 0.555], "hse06_shift_of_the_spectrum_ev": 0.221, "each_cells_refractive_index": [5.218, 5.173, 5.445, 4.983, 5.026, 4.809], "notes_on_the_results": {"why_null": "Values of youngs_modulus_gpa and reuss_lower_bound_on_youngs_modulus_gpa that aren't known to be sound are left out.", "remarks": ["Cell 1 gave no response to a field. As VASP had left it, its gap in r²SCAN is under 0.25 eV, which is too narrow for a finite field.", "Cell 2 gave no response to a field. As VASP had left it, its gap in r²SCAN is under 0.25 eV, which is too narrow for a finite field.", "Cell 3 gave no response to a field. As VASP had left it, its gap in r²SCAN is under 0.25 eV, which is too narrow for a finite field.", "Cell 4 gave no response to a field. As VASP had left it, its gap in r²SCAN is under 0.25 eV, which is too narrow for a finite field.", "HSE06's highest filled and lowest empty levels at Γ may be a defect's.", "HSE06's shift is how much further apart it puts the six levels on each side of the gap, on average, than r²SCAN does.", "Tauc's line is fitted to the cells' mean r²SCAN spectrum of independent electrons, raised by HSE06's shift, where α is 100,000 to 400,000 cm⁻¹.", "The cells that have a spectrum have a mean density of 5.706 g/cm³.", "These cells' mean spectrum absorbs at the index's wavelength (α is about 90,000 cm⁻¹), so that figure is the real part."]}, "run_times": ["melt and quench on a learned NEP in LAMMPS, and an anneal on PET-MAD-S 1.6, 6 runs (100 atoms): 1,444 to 1,556 s each on 4 vCPUs (AMD EPYC).", "r²SCAN+rVV10 relaxation in our DFT code, 6 runs (100 atoms): 65 to 104 s each on 8 vCPUs (AMD EPYC).", "r²SCAN optical spectrum and HSE06 levels in our DFT code, 6 runs (100 atoms): 100 to 402 s each on 16 vCPUs (AMD EPYC, Intel Xeon)."]}